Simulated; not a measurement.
{"formula": "ZnInAlO4", "space_group": "Cmcm", "property": "point defect", "of": {"defect": "N on O's site", "site": ["O", "8g", 0.2355, 0.5143, 0.25]}, "method": {"name": "HSE06 supercell at one k-point, with the atoms held where r²SCAN left them after a search in PBEsol, and corrected for its size", "program": "VASP 6.6.1, with our DFT code for the band gap and the permittivities, and pydefect 0.10.1 for the correction", "known_error": "Only two deep acceptors' levels were checked, which were 0.06 and 0.13 eV deeper than measured."}, "notes": ["Charges from +1 to −1 were calculated, in a supercell of 84 atoms whose images lie 9.7 Å apart. There, at one mean-value k-point, away from Γ, VASP relaxed eleven defect structures with PBEsol, and then, with r²SCAN, the best at each charge that the defect held. A relaxation stops, often at its first step in the second functional, once it is predicted to gain under 4 meV more in the first or 8 meV in the second, and that gain is counted. One that runs out of steps may have up to 50 meV left. The size correction (after Kumagai and Oba) uses a static permittivity of 8.0 to 18.5 by axis. Of two sites it is on the one that is lowest at a charge of −1, by 0.57 eV in PBEsol. Its other charges were started only there, and on another site its levels may differ.", "Only the nearest neighbours are listed, so longer bonds may be left out.", "The remaining notes are on the crystal's structure and ground state.", "The gap of an oxide of Zn, Cd, In or tetravalent Sn in r²SCAN is often half the real one."], "caution": "Some of these results are doubtful; see the notes after them.", "structure": {"cell": {"a": 5.771, "b": 8.797, "c": 6.348}, "sites": [["Zn", "4c", 0, 0.3353, 0.25], ["In", "4a", 0, 0, 0], ["Al", "4c", 0, 0.6494, 0.25], ["O", "8f", 0, 0.2409, 0.5213], ["O", "8g", 0.2355, 0.5143, 0.25]], "relaxed_in": "r²SCAN", "starting_structure": "a calculated one from the Alexandria database"}, "values": {"host_band_gap_eV": 3.33, "stable_charges": [0, -1], "transition_levels": [{"charges": "0/-1", "above_valence_band_eV": 1.31, "below_conduction_band_eV": 2.02}]}, "ground_state": {"method": "r²SCAN", "program": "our DFT code", "energy_above_hull_meV_per_atom": 92, "magnetic_order": "none"}, "notes_on_the_results": {"notes": ["VASP then ran HSE06 on two of the defect's structures and on the perfect cell, with the atoms held. Those are the states that were stable in r²SCAN or might become so, and the hybrid hasn't tested any other charge. The valence-band top is the perfect cell's highest level, moved by r²SCAN's step from its k-point to the true top, and the gap of 3.3 eV is HSE06's by our DFT code.", "As the Fermi level rises through the gap, the defect's charge goes from 0 to −1. (0/−1) lies 1.31 eV above the valence-band top and 2.02 eV below the conduction-band bottom. No positive state was found to be stable in the gap.", "Counting from the valence-band top, the study from r²SCAN's energies, in the same gap, has (0/−1) at 1.47 eV.", "At a charge of −1, it has 1 Al at 1.82 Å, 1 Zn at 1.96 Å and 2 In at 2.11 Å, where O had 1 Al at 1.81 Å, 1 Zn at 2.08 Å and 2 In at 2.21 Å. At a charge of 0, with one unpaired electron and 69% of the atoms' spin on one N, it has 1 Al at 1.88 Å, 1 Zn at 2.02 Å and 2 In at 2.24 Å, where O had 1 Al at 1.81 Å, 1 Zn at 2.08 Å and 2 In at 2.21 Å.", "HSE06 often makes so wide a gap too narrow, by a few tenths of an eV or, in the widest, by over 2 eV, so levels may lie further from one edge or both than is given, and one just inside the true gap may be missed."]}, "run_times": {"this_property": ["Our DFT code, r²SCAN single point (14 atoms, 60 k-points): 17 s on 4 vCPUs (Intel Xeon).", "Our DFT code, HSE06 single point (14 atoms, 64 k-points): 25 s on 16 vCPUs (AMD EPYC).", "Our DFT code, r²SCAN single point with band energies (14 atoms, 180 k-points, bands at 4 k-points): 10 s on 4 vCPUs (Intel Xeon 6975P-C).", "Our DFT code, r²SCAN DFPT Γ-point phonons, permittivity and Born charges with their ground state (14 atoms, 90 k-points, further k-points of its own for the field's response): 3.3 min on 4 vCPUs (Intel Xeon Platinum 8375C).", "pydefect, finite-size charge corrections, 11 runs: 2 to 3 s each on 4 vCPUs (AMD EPYC), summing to 25 s.", "Its runs, timed or not, include those on the perfect crystal, and the semilocal search for the defect's structures."]}}